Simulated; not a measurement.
{"formula": "TaPd5Pt6", "space_group": "Immm", "property": "orbital make-up of the electronic states", "method": {"name": "r²SCAN, with Löwdin's projections of the states", "program": "our DFT code", "known_error": "In our tests on 61 crystals, our DFT code and VASP agreed within 0.05 eV on a centre and 1 point on a share nine times in ten, but another choice of orbitals often changes a share by 10 to 60% of itself, and typically moves a centre by 0.1 eV, or by 0.3 for an early metal's d and 0.7 for a metal's p."}, "notes": ["Our DFT code projects the states on free atoms' orbitals, made orthogonal by Löwdin's method, and our own script averages over energy, so counts and shares are approximate.", "A shell's centre is the mean energy of the middle 80% of its filled states, over all its element's atoms, and its marks are the means around their 10% and 90% points. Its count includes its share of the bonds, so a formally empty shell has one too.", "Energies are from the Fermi level, and states are counted down to −12 eV, or −17 for Ta 5d. A shell may have gaps between its marks, so its centre is a mean and needn't be a level. Weight in a distant band can pull a mark far out, and the centre too.", "Densities of states are of both spins, and are converged to about 5%, except beside narrow peaks and in dips. Those at the Fermi level are averaged over about 0.1 eV, so beside a steep edge they take in its tail.", "The rest of the states lies in shells that aren't named, such as most elements' outer s, or in no orbital, as between the atoms. Most metals' empty p shells aren't projected on, so their neighbours' counts and shares take in part of that weight.", "These states are calculated without spin–orbit coupling, which would split Pt 5d and Ta 5d."], "structure": {"cell": {"a": 3.914, "b": 7.93, "c": 11.762}, "sites": [["Ta", "2a", 0, 0, 0], ["Pd", "2d", 0.5, 0, 0.5], ["Pd", "4i", 0, 0, 0.3363], ["Pd", "4j", 0.5, 0, 0.1658], ["Pt", "4h", 0, 0.2581, 0.5], ["Pt", "8l", 0, 0.2458, 0.1655]], "relaxed_in": "r²SCAN", "starting_structure": "a calculated one from the Alexandria database"}, "values": {"filled_shells": {"Ta 5d": {"electrons_per_atom": 3.6, "centre_eV": -3.82, "lower_mark_eV": -6.1, "upper_mark_eV": -1.1}, "Pd 4d": {"electrons_per_atom": 9.3, "centre_eV": -2.82, "lower_mark_eV": -5.3, "upper_mark_eV": -0.6}, "Pt 5d": {"electrons_per_atom": 8.9, "centre_eV": -3.33, "lower_mark_eV": -5.7, "upper_mark_eV": -0.8}}, "states_at_the_fermi_level_per_eV_per_atom": 1.05, "mean_states_per_eV_per_atom_in_ranges_from_the_fermi_level": {"−1.5 to 0 eV": 1.32, "−0.3 to 0 eV": 1.32, "0 to 0.3 eV": 0.78, "0 to 1.5 eV": 0.45}, "shares_at_the_fermi_level_percent": {"Pt 5d": 49, "Pd 4d": 40, "Ta 5d": 3, "the rest": 8}, "states_at_the_fermi_level_per_eV_per_atom_of_its_element": {"Ta 5d": 0.38, "Pd 4d": 1.0, "Pt 5d": 1.02}}, "ground_state": {"method": "r²SCAN", "program": "our DFT code", "energy_above_hull_meV_per_atom": 0, "magnetic_order": "none"}, "notes_on_the_results": {"notes": ["Within 1.5 eV of the Fermi level the density of states, per eV and atom and averaged over about 0.1 eV, is highest (1.40) at −1.35 eV. Within 1.5 eV of the Fermi level it is lowest (0.28) at +1.35 eV."]}, "run_times": {"this_property": ["Our DFT code, r²SCAN single point with density of states (12 atoms, 10×10×10 k-mesh, 19×19×19 k-mesh for the density of states): 1.9 min on 16 vCPUs (AMD EPYC)."]}}